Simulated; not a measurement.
{"formula": "Y4GaGe3", "space_group": "Pmm2", "property": "phonon-limited electrical resistivity", "method": {"name": "Harmonic phonons and their coupling to the electrons by linear response in r²SCAN, without spin–orbit coupling, and then the Boltzmann equation, whose result our own script scales to the converged plasma energy", "program": "dft", "known_error": "In our tests it gave 0.35 to 1.6 times the measured resistivities of 37 compounds, and typically 0.85 times."}, "notes": ["The mesh of phonons stands for a supercell 12 Å wide. The electrons' smearing of 0.4 eV, with which the phonons were calculated, can hide a weak charge-density wave. For the sums over the Fermi surface, the phonons and their coupling were interpolated onto a much denser mesh.", "The resistivity that is given without an axis is the inverse of the conductivity's mean over directions, the mean free path is a mean too, and the plasma energy a root mean square.", "The mean free path isn't scaled to the converged plasma energy, and its convergence with the mesh for the Fermi surface wasn't checked. With an eighth of the points on the mesh for the Fermi surface, the resistivity comes out within 1%, and the wire's differs by under 1%. The full mesh's density of states is within 3% of the converged one. The phonons' own mesh wasn't refined. At q = (0, 0, 0.5), q = (0, 0.5, 0.5), q = (0.5, 0, 0.5) and q = (0.5, 0.5, 0.5) in the reciprocal axes of the cell that is given, where a distortion would double the primitive cell, the phonons are merely interpolated, so an instability there could be missed.", "In our tests on 20 superconductors, λ in r²SCAN was typically 1.5 times the value inferred from experiment."], "structure": {"cell": {"a": 3.962, "b": 4.316, "c": 10.753}, "sites": [["Y", "1a", 0, 0, 0], ["Y", "1b", 0, 0.5, 0.4989], ["Y", "1c", 0.5, 0, 0.2765], ["Y", "1d", 0.5, 0.5, 0.777], ["Ga", "1a", 0, 0, 0.7169], ["Ge", "1b", 0, 0.5, 0.2231], ["Ge", "1c", 0.5, 0, 0.5582], ["Ge", "1d", 0.5, 0.5, 0.0551]], "relaxed_in": "r²SCAN", "starting_structure": "a calculated one, made by putting other elements into a structure from the Materials Project or the Crystallography Open Database and relaxing it with the learned potential PET-OMat"}, "values": {"resistivity_300K_microohm_cm": 33, "resistivity_by_axis_300K_microohm_cm": {"a": 16, "b": 100, "c": 53}, "resistivity_rise_300K_percent_per_K": 0.36, "resistivity_77K_microohm_cm": 5.1, "resistivity_of_8nm_wire_along_best_of_three_axes_300K_microohm_cm": 22, "current_weighted_mean_free_path_300K_nm": 6.4, "drude_lifetime_300K_fs": 12, "electronic_thermal_conductivity_by_wiedemann_franz_300K_W_per_m_K": 22, "plasma_energy_eV": 3.5, "plasma_energy_by_axis_eV": {"a": 5.2, "b": 1.9, "c": 2.6}, "root_mean_square_fermi_speed_1e6_m_per_s": 0.46, "states_of_both_spins_at_fermi_level_per_eV_per_atom": 0.52, "electron_phonon_coupling_lambda": 0.31, "transport_electron_phonon_coupling": 0.36, "phonon_energy_below_which_half_of_the_transport_coupling_lies_meV": 17, "phonon_energy_below_which_half_of_the_resistivity_at_77K_lies_meV": 16}, "ground_state": {"method": "r²SCAN", "program": "dft", "energy_above_hull_meV_per_atom": 10, "magnetic_order": "none"}, "notes_on_the_results": {"notes": ["In μΩ cm, the resistivity is 1207 times the transport coupling, λ_tr, over the square of the plasma energy in eV, times 0.96 for how fully 300 K excites the phonons, and times 0.98 for the rest: the current favours the states that scatter least, and the bands change within kT of the Fermi level. The rise with temperature and the value at 77 K are by Ziman's formula, which at 77 K lay 10 to 80% above the full Boltzmann equation in our tests.", "The wire is a square one along a, the best of three directions at right angles, whose walls scatter every electron diffusely. Wires in other directions may differ: in our two tests on cubic metals, they gave up to 7% more in NiAl, and about twice as much in ReO₃."]}, "run_times": {"this_property": ["r²SCAN single point, 2 runs (8 atoms): 6 s (60 k-points) and 65 s (486 k-points) on 4 vCPUs.", "r²SCAN relaxation (8 atoms, 210 k-points, 2 steps): 17 s on 4 vCPUs (Intel Xeon 6975P-C).", "r²SCAN DFPT electron–phonon coupling with its ground state, Boltzmann resistivity and Eliashberg equations (8 atoms, 216 k-points, 8-point q-mesh, 4,096-point fine k- and q-mesh): 33 min on 60 vCPUs (Intel Xeon).", "Together these used 33 vCPU-hours."]}}